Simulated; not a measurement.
{"material": "rutile TiO₂ with 1 Er for Ti and 1 interstitial H in 16 formula units, in the lowest arrangement found, stress-free", "wanted": "its permittivity, soft modes and gap, as a capacitor's dielectric", "series": ["rutile TiO₂ with 1 M for Ti and 1 interstitial H in 16 formula units, in the lowest arrangement found, stress-free: M changes", "rutile TiO₂ with n times 1 Er for Ti and 1 interstitial H, in the lowest arrangement found, stress-free: the share changes", "rutile TiO₂ with 1 Er for Ti in 16 formula units, made neutral, in the lowest arrangement found, stress-free: what makes it neutral changes"], "method": "Plane-wave PAW DFT in VASP 6.6.1 (a patched build, r10), at 0 K and without spin, in a neutral periodic cell, Ti₁₅ErHO₃₂. It has a cutoff of 600 eV, mostly the GW potentials, a correction for Pulay stress, and 8 k-points, moved a quarter of a step off Γ. The 4f shell of Er is held in the core. The learned potential PET-MAD relaxed all 10 distinct arrangements of the added and missing atoms. It then searched for distortions from 214 shaken starts, and PBEsol relaxed its lowest 6 minima and went on from the lowest. The arrangements had two searches, of which the second and longer favoured symmetric ones, and replaced the first only if PBEsol put it 3 meV per formula unit lower. Each functional relaxed the atoms and the lattice itself, and went on downhill wherever a vibration at Γ was unstable, alone or with a strain, whose stiffness was taken from the learned potential. So only distortions with this cell's period were tried. Force constants are by central differences: along all 144 directions in PBEsol, and along the soft and polar ones (22 in r²SCAN+rVV10 and 30 in the LDA) in the others, with PBEsol's between the rest. Optical permittivities and Born charges are by perturbation theory, which VASP doesn't have for meta-GGAs. So each permittivity that is labelled r²SCAN+rVV10 has that functional's structure and forces, but PBEsol's optical part and Born charges on that structure. For fields of 1 MV/cm, the atoms are relaxed at fixed strain under the field's forces on their zero-field Born charges, with the symmetry that the field leaves. Gaps are on a finer mesh through Γ. A hybrid's is for the r²SCAN+rVV10 structure, as PBEsol's gap there plus the hybrid's change from it on a coarse mesh. The dielectric-dependent hybrid is PBE0 with its share of exact exchange set to 1 over PBEsol's mean optical permittivity there.", "definitions": "Permittivities are relative and at fixed strain, for one domain with classical ions at 0 K, and have no part from moving walls, hopping defects or carriers. a, b and c are the conventional axes of the ideal rutile structure, as this cell deforms them. Where it shears them, values along a, b and c are along the three perpendicular directions that lie nearest to them. A mean is a third of the trace. A numerical range is for every force constant being 0.1 eV/Å² stiffer or softer, and a permittivity is given as over a value where a direction that carries a dipole is too flat to resolve. The permittivity between two fields is the change in electric displacement over the change in field, each applied to the relaxed cell. An axis's soft mode is the lowest transverse vibration that gives at least a tenth of the ions' permittivity along it, or else the one that gives most. Where several give about a tenth, a slight change in the forces can change which that is. A negative frequency is an imaginary one. A polar distortion is one that allows a polarisation which the ions on their ideal sites wouldn't, and may be only a dopant's off-centring. Shifts are from the nearest ideal sites, less the anions' mean shift. Their polarisation has no part from the electrons, and includes that of the atoms that move around a dopant or vacancy, which isn't ferroelectricity. Space groups hold within 0.012 Å, and coordinations are Hoppe's effective ones. A cell's framework is the bonds of the cations on Ti's sites, up to 1.3 times each one's mean length. The cell counts as its phase while it keeps most of the ideal framework's bonds, gains few others, and keeps roughly its shape, so it may be tilted, distorted, or rebuilt around a dopant.", "known_errors": ["Against measurements, where the first method is judged by marks that were set beforehand. In these checks alone, a cell with any polar distortion counts as having a 1/ε of 0, since none of the measured crystals is ferroelectric.", "1/ε of rutile, anatase, SnO₂ and GeO₂ at room temperature, in r²SCAN+rVV10, PBEsol and the LDA: 7 values are off by a mean 27%, 31% and 21%, or with signs −23%, −31% and −19% (mark 20%). That misses.", "1/ε of rutile, titanates and BaZrO₃ under 50 K, in r²SCAN+rVV10, PBEsol and the LDA: 6 values are off by a mean 32%, 49% and 31%, or with signs −27%, −49% and −2.7% (mark 20%). That misses.", "1/ε between undoped oxides or their axes, in r²SCAN+rVV10, PBEsol and the LDA: 20 changes are off by 23%, 24% and 26% of their mean size (mark 50%); the sign is right in 20, 20 and 20 of 20 (mark 80%). That passes. Scored again afterwards, with each polar cell's own permittivity: 20 changes are off by 24%, 26% and 26% of their mean size; the sign is right in 20, 19 and 20 of 20.", "1/ε with doping or alloying, in rutile, perovskites and MgO, where Al in rutile has only a sign, in r²SCAN+rVV10, PBEsol and the LDA: 7 changes are off by 132%, 122% and 136% of their mean size (mark 50%); the sign is right in 8, 5 and 7 of 10 (mark 80%). That misses. Scored again afterwards, with each polar cell's own permittivity: 7 changes are off by 62%, 72% and 63% of their mean size; the sign is right in 8, 6 and 7 of 10.", "SrTiO₃'s permittivity between ±1 MV/cm at room temperature, from a fit that is probably extrapolated, and which of two directions in rutile a field lowers more, in r²SCAN+rVV10, PBEsol and the LDA: 1 value is off by 39%, 54% and 17%, or with signs 39%, 54% and 17% (mark 30%); the sign is right in 1, 1 and 1 of 1 (mark 100%). That misses.", "Undoped oxides' soft modes at room temperature, in r²SCAN+rVV10, PBEsol and the LDA: 11 values are off by a mean 17%, 27% and 15%, or with signs −14%, −27% and −9% (mark 15%). That misses.", "Undoped oxides' lattice constants at room temperature, in r²SCAN+rVV10, PBEsol and the LDA: 12 values are off by a mean 0.2%, 0.3% and 1.2%, or with signs −0.2%, −0.3% and −1.2% (mark 0.5%). That passes.", "Undoped oxides' optical permittivity, which for the first method is PBEsol's on its structure, in r²SCAN+rVV10, PBEsol and the LDA: 7 values are off by a mean 15%, 16% and 15%, or with signs 15%, 16% and 15% (mark 10%). That misses.", "Undoped oxides' gaps, mostly optical ones, in HSE06, the dielectric-dependent hybrid, r²SCAN+rVV10, PBEsol and the LDA: 18 values are off by a mean 8%, 6%, 29%, 42% and 40%, or with signs −2.6%, 3.0%, −29%, −42% and −40% (mark 10%); 11 changes are off by 38%, 20%, 38%, 48% and 43% of their mean size (mark 50%); the sign is right in 10, 11, 10, 9 and 10 of 11 (mark 80%). That passes.", "Undoped rutile TiO₂ is much too soft here. Its permittivity in r²SCAN+rVV10 is about 270 along a and 440 along c, against a measured 90 and 167 at room temperature, and 115 and 251 at 4 K (Samara and Peercy). So it probably turns polar too readily with strain or dopants. In PBEsol even the stress-free crystal distorts, by its vibration at (½, ½, ¼), which the real one doesn't.", "A ferroelectric cell's permittivity is that of one frozen domain. So a dopant or strain that makes it more polar can lower it here, and yet raise it at room temperature, by bringing the Curie point nearer. No such permittivity has a check against measurements.", "A finer k-mesh moved a soft mode's force constant by up to 0.1 eV/Å² in rutile, anatase and SrTiO₃, which is about 3% of a permittivity of 100, and 30% of one of 1,000. Equivalent axes can differ by as much. Four cases were repeated whole on finer meshes, which moved their gaps by under 1%.", "In the first 63 repeats in Quantum ESPRESSO, with other potentials, PBEsol's 1/ε differed by a median 3%. Soft crystals differed more: KTaO₃'s permittivity was about 330 here and 2,500 there, and BaO's 109 and 75.", "A doped cell is one arrangement, and not an average over them. So the arrangement, and the cell's shape, can decide the sign of a change, and of a trend with the share.", "The learned potential slightly favours polar forms. Of the first 135 cells that were searched again from another seed, two ended lower, by 1 and 4 meV per formula unit. "], "doubts": ["Some of these results are doubtful; see the notes after them."], "static_permittivity_along_a_b_c": {"r²SCAN+rVV10": [177, 213, 301], "PBEsol": [180, 238, 327], "LDA": [138, 170, 261]}, "mean_static_permittivity": {"r²SCAN+rVV10": 230, "PBEsol": 248, "LDA": 190}, "principal_static_permittivities": {"r²SCAN+rVV10": [166, 218, 306], "PBEsol": [174, 240, 331], "LDA": [137, 170, 262]}, "optical_permittivity_along_a_b_c": {"PBEsol on the r²SCAN+rVV10 structure": [6.85, 6.88, 8.08], "PBEsol": [6.78, 6.81, 8.0], "LDA": [6.95, 6.99, 8.16]}, "along c (the most polarisable axis in PBEsol)": {"static_permittivity's_numerical_range": {"r²SCAN+rVV10": [273, 340], "PBEsol": [294, 372], "LDA": [243, 284]}, "permittivity_between_fields_of_±1_MV_per_cm": {"r²SCAN+rVV10": 264, "PBEsol": 336, "LDA": 227}, "polarisation_gained_in_each_field_uC_per_cm2": {"r²SCAN+rVV10": [17.4, 29.21], "PBEsol": [18.15, 41.22], "LDA": [16.51, 23.54]}, "energy_stored_in_each_field_J_per_cm3": {"r²SCAN+rVV10": [7.69, 11.38], "PBEsol": [7.68, 14.87], "LDA": [7.5, 10.6]}}, "soft_mode_along_a_b_c_per_cm": {"r²SCAN+rVV10": [40, 51, 52], "PBEsol": [39, 48, 63], "LDA": [153, 61, 66]}, "its_share_of_the_ions'_permittivity": {"r²SCAN+rVV10": [0.17, 0.37, 0.18], "PBEsol": [0.16, 0.37, 0.3], "LDA": [0.35, 0.18, 0.16]}, "the_cell's_lowest_and_highest_optical_vibration_per_cm": {"PBEsol": [39, 3251]}, "gap_eV": {"r²SCAN+rVV10": 2.29, "PBEsol": 1.96, "LDA": 1.93, "HSE06": 3.49, "dielectric-dependent hybrid": 3.19}, "dielectric-dependent_hybrid's_share_of_exact_exchange": 0.138, "space_group": {"r²SCAN+rVV10": "P1, whose arrangement is itself polar", "PBEsol": "P1, whose arrangement is itself polar", "LDA": "P1, whose arrangement is itself polar"}, "a_b_c_A": {"r²SCAN+rVV10": [4.584, 4.658, 2.987], "PBEsol": [4.59, 4.666, 2.978], "LDA": [4.532, 4.631, 2.956]}, "angles_deg": {"r²SCAN+rVV10": [90.0, 90.0, 90.9], "PBEsol": [90.0, 90.0, 90.9], "LDA": [90.0, 90.0, 90.8]}, "volume_per_formula_unit_A3": {"r²SCAN+rVV10": 31.89, "PBEsol": 31.89, "LDA": 31.02}, "mean_polar_shift_of_Ti_along_a_b_c_A": {"r²SCAN+rVV10": [-0.021, 0.014, 0.023], "PBEsol": [-0.022, 0.017, 0.04], "LDA": [-0.015, 0.013, 0.017]}, "polarisation_of_the_ions'_shifts_by_formal_charges_uC_per_cm2": {"r²SCAN+rVV10": 6.7, "PBEsol": 9.4, "LDA": 5.5}, "what_explains_them_in_r²SCAN+rVV10": {"by_element": {"Ti": {"mean_bond_A": 1.951, "shortest_bond_A": 1.846, "coordination": 5.8, "largest_shift_A": 0.21, "mean_PBEsol_born_charge_along_a_b_c_e": [5.96, 6.05, 7.31]}, "Er": {"mean_bond_A": 2.172, "shortest_bond_A": 2.161, "coordination": 6.0, "largest_shift_A": 0.05, "mean_PBEsol_born_charge_along_a_b_c_e": [4.44, 4.53, 4.88]}, "O": {"largest_shift_A": 0.28, "mean_PBEsol_born_charge_along_a_b_c_e": [-2.96, -2.99, -3.59]}, "H": {"mean_bond_A": 0.98, "shortest_bond_A": 0.98, "coordination": 1.0, "largest_shift_A": 0.21, "mean_PBEsol_born_charge_along_a_b_c_e": [0.77, 0.55, 0.44]}}, "framework's_bonds": {"ideal": 96, "lost": 0, "new": 0}, "valence_edge": {"over_the_mean_potential_at_the_oxygen_cores_eV": 122.69, "elements'_shares": {"O": 0.97}}, "conduction_edge": {"over_the_mean_potential_at_the_oxygen_cores_eV": 124.98, "elements'_shares": {"Ti": 0.95, "O": 0.05}}}, "changes": {"from": "rutile TiO₂, stress-free", "1000 over the mean static permittivity": {"r²SCAN+rVV10": 1.2, "PBEsol": 1.9, "LDA": 1.2, "methods_agree_on_the_sign": "yes"}, "the permittivity between fields of ±1 MV/cm along the most polarisable axis": {"r²SCAN+rVV10": -40.0, "PBEsol": -79.0, "LDA": -45.0, "methods_agree_on_the_sign": "yes"}, "the gap, in eV": {"r²SCAN+rVV10": 0.08, "PBEsol": 0.09, "LDA": 0.09, "HSE06": 0.09, "dielectric-dependent hybrid": 0.19, "methods_agree_on_the_sign": "yes"}}, "r²SCAN+rVV10_structure": {"cell_A": [[4.549, 4.622, 5.974], [4.55, 4.623, -5.975], [-4.619, 4.694, -5.974]], "fractional_positions": {"Ti": "0.1307 0.3744 0.0130; 0.0074 0.9917 0.0051; 0.3703 0.1182 0.0023; 0.1285 0.8729 0.5011; 0.0054 0.4906 0.5214; 0.3803 0.6246 0.5152; 0.2673 0.2363 0.5231; 0.5009 0.0092 0.4899; 0.8804 0.1220 0.4951; 0.2457 0.7528 0.9884; 0.6356 0.8699 0.0109; 0.4972 0.4937 0.9991; 0.8507 0.6304 0.9721; 0.7578 0.2349 0.0104; 0.7457 0.7551 0.4907", "Er": "0.6282 0.3790 0.4993", "O": "0.0987 0.1023 0.4928; 0.2213 0.2722 0.6999; 0.4758 0.0291 0.6946; 0.0368 0.4937 0.2955; 0.0879 0.6018 0.9866; 0.2847 0.2304 0.3065; 0.1564 0.1468 0.0103; 0.3385 0.3521 0.9897; 0.5960 0.0952 0.9999; 0.0272 0.9775 0.8035; 0.2740 0.7296 0.7966; 0.1509 0.6512 0.5066; 0.3424 0.8557 0.4938; 0.5300 0.4743 0.8060; 0.2125 0.7692 0.1931; 0.3844 0.4097 0.5081; 0.5805 0.6282 0.4908; 0.7903 0.2137 0.8275; 0.4553 0.5352 0.1711; 0.6655 0.1298 0.5037; 0.8695 0.3436 0.4868; 0.7157 0.2762 0.1934; 0.9719 0.0202 0.2022; 0.7169 0.7765 0.6917; 0.9602 0.5217 0.6930; 0.5270 0.9796 0.2994; 0.4013 0.9014 0.0012; 0.7752 0.7198 0.3063; 0.6506 0.6521 0.0006; 0.8420 0.8479 0.9951; 0.9056 0.3976 0.0098; 0.9046 0.8982 0.5026", "H": "0.1046 0.5760 0.2763"}}, "notes_on_the_results": {"doubts": ["In PBEsol a field of 1 MV/cm seems to switch the cell to another polarisation or form, which may even lie slightly lower, so the permittivity between the fields includes that jump, and may not be reversible.", "In r²SCAN+rVV10, PBEsol and the LDA the cell is polar, so its permittivity may be a frozen ferroelectric's, and far from that at room temperature."]}, "run_times": ["a search with the learned potential PET-MAD, 2 runs (49 atoms): 253 to 319 s each on 16 vCPUs (AMD EPYC, Intel Xeon).", "a search with the learned potential PET-MAD, 2 runs (49 atoms): 435 to 439 s each on 32 vCPUs (AMD EPYC).", "PBEsol relaxation in VASP, 11 runs (49 atoms): 289 to 1,295 s each on 32 vCPUs (AMD EPYC, Intel Xeon).", "PBEsol forces on displaced atoms in VASP, 32 runs (49 atoms): 1,179 to 4,896 s each on 32 vCPUs (AMD EPYC, Intel Xeon).", "r²SCAN+rVV10 relaxation in VASP, 4 runs (49 atoms): 849 to 1,768 s each on 32 vCPUs (AMD EPYC, Intel Xeon).", "PBEsol permittivity and Born charges by perturbation theory in VASP, 3 runs (49 atoms): 1,739 to 3,561 s each on 32 vCPUs (AMD EPYC).", "r²SCAN+rVV10 forces on displaced atoms in VASP, 17 runs (49 atoms): 1,045 to 3,329 s each on 32 vCPUs (AMD EPYC, Intel Xeon).", "r²SCAN+rVV10 relaxation under constant forces in VASP, 7 runs (49 atoms): 2,373 to 3,466 s each on 32 vCPUs (AMD EPYC, Intel Xeon).", "r²SCAN+rVV10 levels on a fine mesh in VASP (49 atoms): 1,313 s on 32 vCPUs (AMD EPYC).", "PBEsol relaxation under constant forces in VASP, 5 runs (49 atoms): 281 to 1,293 s each on 32 vCPUs (AMD EPYC, Intel Xeon).", "PBEsol levels on a fine mesh in VASP, 3 runs (49 atoms): 868 to 1,125 s each on 32 vCPUs (AMD EPYC).", "LDA relaxation in VASP, 2 runs (49 atoms): 598 to 985 s each on 32 vCPUs (AMD EPYC).", "LDA forces on displaced atoms in VASP, 12 runs (49 atoms): 399 to 2,149 s each on 32 vCPUs (AMD EPYC, Intel Xeon).", "LDA permittivity and Born charges by perturbation theory in VASP (49 atoms): 3,154 s on 32 vCPUs (AMD EPYC).", "LDA relaxation under constant forces in VASP, 4 runs (49 atoms): 336 to 1,210 s each on 32 vCPUs (AMD EPYC, Intel Xeon).", "LDA levels on a fine mesh in VASP (49 atoms): 831 s on 32 vCPUs (AMD EPYC).", "HSE06 single point in VASP, 2 runs (49 atoms): 1,064 to 1,775 s each on 32 vCPUs (AMD EPYC).", "dielectric-dependent hybrid single point in VASP (49 atoms): 2,292 s on 32 vCPUs (AMD EPYC)."]}